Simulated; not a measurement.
{"formula": "VNiRh2", "space_group": "P4/mmm", "property": "magnetic ground state among collinear orders", "method": {"name": "r²SCAN", "program": "dft", "known_error": "On metals of V to Ni other than oxides and halides in our tests, it told rightly whether a magnet has a net moment or is an antiferromagnet in 82 of 96, made strong magnets' net moments 14% too large on average, and gave moments to 13 of 22 that have no magnetic order. Its competing phases and elements may have used any of our builds. Put on one zero, their energies agreed within 0.13 meV per atom in nine of ten, but about one magnetic run in fifty ended in another state."}, "notes": ["The moments are spins alone, and a site's is that within a sphere whose radius is about 0.4 of its atom's shortest bond.", "Moments that are too large can reverse the polarisation's sign, as they do in iron.", "In our tests r²SCAN made most magnetic metals' net moments too large, a few by over half. A weak moment can be several times too large, and even a large one may not be real."], "caution": "Some of these results are doubtful; see the notes after them.", "structure": {"cell": {"a": 3.783, "c": 3.55}, "sites": [["V", "1a", 0, 0, 0], ["Ni", "1c", 0.5, 0.5, 0], ["Rh", "2e", 0, 0.5, 0.5]], "relaxed_in": "r²SCAN", "starting_structure": "a calculated one from the Alexandria database"}, "values": {"magnetic_order": "ferrimagnetic", "kind_of_order_is_decided_in_this_method": true, "net_moment_μB_per_formula_unit": 0.68, "magnetisation_T": 0.16, "site_moments_μB": {"V": -0.48, "Ni": 0.63, "Rh": 0.33}, "spin_polarisation_at_fermi_level_percent": -52, "list_of_orders": [{"order": "the ground state's order (spins opposed in all of the Rh–V pairs at 2.59 Å and none of the Ni–Ni pairs at 3.55 Å)", "energy_meV_per_magnetic_atom": 0}, {"order": "spins opposed in all of the Ni–Ni pairs at 3.55 Å (no moment on V, 0.4 μB on Ni and no moment on Rh)", "energy_meV_per_magnetic_atom": 10.9}, {"order": "no moments", "energy_meV_per_magnetic_atom": 11.7}]}, "ground_state": {"method": "r²SCAN", "program": "dft", "energy_above_hull_meV_per_atom": 6}, "notes_on_the_results": {"notes": ["By their coarse meshes of k-points, the list's energies can be several meV off.", "The polarisation is averaged over about 0.1 eV, and is negative since it favours the minority spin.", "Spins are opposed in all of the Rh–V pairs at 2.59 Å and in all of the Ni–V pairs at 2.68 Å.", "This is the lowest state found from 13 collinear starts. The list's distances and energies, per V or Ni or Rh atom, are from rougher runs with fewer k-points, on the structure relaxed from parallel spins. Some spins of a parallel start turned over by themselves, so there is no relaxed parallel state to compare with."]}}